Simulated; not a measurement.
{"formula": "Ba3Ga2Ge2", "space_group": "C2/m", "property": "plasma frequency and Fermi velocity", "method": {"name": "r²SCAN", "program": "The DFT code and BoltzTraP2 26.3.1", "known_error": "In our tests on 28 metals, its plasma frequencies missed the measured ones by 13% in the median and were mostly too high, most of all in the magnets Fe and FeSn, at 1.7 and 2.6 times the measured."}, "notes": ["BoltzTraP2 interpolated the bands from 1897 irreducible k-points. The sums over the Fermi surface are at 300 K, without spin–orbit coupling. The plasma frequency is Drude's, unscreened. All electrons are taken to have one mean free path λ, which isn't calculated. Correlations that make electrons heavier are left out."], "caution": "The crystal's structure or ground state is in some doubt; see the notes after the results.", "structure": {"cell": {"a": 12.422, "b": 4.785, "c": 8.187, "beta": 115.17}, "sites": [["Ba", "2a", 0, 0, 0], ["Ba", "4i", 0.177, 0, 0.6129], ["Ga", "4i", 0.2972, 0, 0.0738], ["Ge", "4i", 0.4965, 0, 0.6621]], "relaxed_in": "r²SCAN", "starting_structure": "a calculated one from the Alexandria database"}, "values": {"plasma_frequency_eV": 2.06, "rms_fermi_velocity_1e5_m_per_s": 3.2, "resistivity_times_mean_free_path_1e-16_ohm_m2": 39.2, "lowest_plasma_frequency_eV": 1.5, "highest_plasma_frequency_eV": 2.41, "resistivity_times_mean_free_path_along_best_axis_1e-16_ohm_m2": 30.0, "resistivity_times_mean_free_path_along_worst_axis_1e-16_ohm_m2": 69.2}, "ground_state": {"method": "r²SCAN", "program": "dft", "energy_above_hull_meV_per_atom": 84, "magnetic_order": "none"}, "notes_on_the_results": {"notes": ["The plasma frequency is 2.41 eV along b, 2.17 at 18° from the normal to the ab plane and 1.50 at 18° from a, with a root mean square of 2.06. On their own k-mesh, these sums have 0.50 states per eV and atom at the Fermi level.", "The resistivity times λ is 30.0 × 10⁻¹⁶ Ω m² along b, 34.6 at 16° from the normal to the ab plane and 69.2 at 16° from a, with a harmonic mean of 39.2.", "The remaining notes are on the crystal's structure and ground state.", "The crystal lies 84 meV per atom above another structure of this formula, one built by analogy with a form of Ba₃Al₂Ge₂, in space group Immm."]}, "run_times": {"this_property": ["r²SCAN single point with band energies, 7 runs (7 atoms, 240 k-points): from 17 s (bands at 112 k-points) to 59 s (bands at 1,897 k-points) on 16 vCPUs (Intel Xeon), summing to 3.1 min.", "BoltzTraP2, band interpolation and Boltzmann transport, 4 runs (7 atoms, 4 bands): from 2 s (112 irreducible k-points) to 10 s (1,897 irreducible k-points) on 4 vCPUs (AMD EPYC), summing to 16 s.", "Together these used 51 vCPU-minutes."]}}